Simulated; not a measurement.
{"formula": "Ni2GaSi", "space_group": "P4/mmm", "property": "relaxed structure and formation energy", "method": {"name": "r²SCAN", "program": "dft", "known_error": "On alloys and other crystals with few anions or none in our tests, it missed measured formation enthalpies by 0.05 eV per atom and volumes by 1.5% on average. Its competing phases and elements may have used any of our builds. Put on one zero, their energies agreed within 0.13 meV per atom in nine of ten, but about one magnetic run in fifty ended in another state."}, "notes": ["A learned potential took the relaxation's first steps, and DFT finished it. No distortion of lower symmetry was looked for, except any that an order of spins or orbitals brings, so the crystal may be unstable against one.", "The hull is built from a list of measured and predicted phases of these elements, in the same method. Most of those were relaxed by a learned potential and then loosely by DFT, which in a few left the potential's cell as it was.", "In our tests the cohesive energies of 22 transition metals missed by 0.4 eV per atom on average, and a compound carries its elements' errors in proportion.", "The states at the Fermi level are averaged over about 0.1 eV.", "The formation energy is relative to ferromagnetic fcc Ni, α-Ga and diamond Si.", "Our list of phases has no other structure of this formula, so none was compared."], "values": {"formation_energy_eV_per_atom": -0.369, "energy_above_hull_meV_per_atom": 100, "cohesive_energy_eV_per_atom": 4.57, "band_gap_eV": 0.0, "states_at_fermi_level_per_eV_per_atom": 0.24, "unenhanced_sommerfeld_coefficient_mJ_per_K2_per_mol_of_atoms": 0.56, "density_g_per_cm3": 7.83, "volume_Å3_per_atom": 11.41, "magnetic_order": "none", "dimensions_of_bonding": 3, "is_polar": false, "nearest_neighbours_Å": {"Ni–Si": 2.36, "Ni–Ga": 2.56}, "neighbours": {"Ni": "4 Si at 2.36 Å, 4 Ga at 2.56 Å and 5 Ni (1 at 2.60 and 4 at 2.78 Å)", "Ga": "8 Ni at 2.56 Å and 4 Ga at 2.78 Å", "Si": "8 Ni at 2.36 Å [cube]"}, "shortest_distances_of_other_pairs_Å": {"Si–Si": 2.78, "Ga–Si": 2.94}, "lowest_mixture_of_other_formulas": [{"formula": "Ni6Ga8Si", "space_group": "R-3", "share_of_atoms": 0.469, "formation_energy_eV_per_atom": -0.429, "structure_is_by_analogy": true}, {"formula": "Ni2Si", "space_group": "Pnma", "share_of_atoms": 0.281, "formation_energy_eV_per_atom": -0.529, "structure_is_from": "the Materials Project"}, {"formula": "NiSi", "space_group": "Pnma", "share_of_atoms": 0.25, "formation_energy_eV_per_atom": -0.475, "structure_is_from": "the Materials Project"}], "energy_above_that_mixture_meV_per_atom": 100}, "structure": {"cell": {"a": 2.784, "c": 5.886}, "sites": [["Ni", "2g", 0, 0, 0.2788], ["Ga", "1c", 0.5, 0.5, 0], ["Si", "1d", 0.5, 0.5, 0.5]], "relaxed_in": "r²SCAN", "before_relaxation": {"source": "a calculated one from the Alexandria database", "space_group": "P4/mmm", "cell": {"a": 2.791, "c": 6.114}, "sites": [["Ni", "2g", 0, 0, 0.2803], ["Ga", "1c", 0.5, 0.5, 0], ["Si", "1d", 0.5, 0.5, 0.5]]}}, "notes_on_the_results": {"notes": ["No lower state came from starting with parallel spins."]}, "run_times": {"relaxation_and_ground_state": ["The learned potential PET-OMat, first guess at the structure, which DFT may not use (4 atoms): 7 s on 4 vCPUs (Intel Xeon).", "r²SCAN single point, 4 runs (4 atoms): from 4 s (648 k-points, light settings) to 7 s (648 k-points, spin-polarised, light settings) on 4 vCPUs (AMD EPYC), summing to 23 s.", "r²SCAN relaxation (4 atoms, 768 k-points, 8 steps): 11 s on 4 vCPUs (AMD EPYC).", "r²SCAN relaxation (4 atoms, 4,536 k-points, 6 steps): 16 s on 16 vCPUs (AMD EPYC).", "r²SCAN single point with band energies (4 atoms, 968 k-points, bands at 413 k-points): 9 s on 4 vCPUs (AMD EPYC).", "Together these used 7.6 vCPU-minutes."]}}